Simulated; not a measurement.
{"formula": "Mg2Al3TiS8", "space_group": "R-3m", "property": "band gap", "method": {"name": "HSE06, without phonons or spin–orbit coupling", "program": "dft", "known_error": "In our tests on 44 magnetic insulators of 3d metals, HSE06 missed the measured gap, mostly an edge of absorption, by 0.7 eV on average, and was usually too wide."}, "notes": ["Whether the gap is direct is judged in the zone of the magnetic cell, which is twice as large as the crystal's primitive cell and folds its bands.", "HSE06 can hold up moments and open a false gap in a compound that is really a metal, as many with one d electron or a mixed valence are.", "The remaining notes are on the crystal's structure and ground state.", "r²SCAN can choose the wrong magnetic order, or give one to a crystal that really has none."], "caution": "The crystal's structure or ground state is in some doubt; see the notes after the results.", "values": {"band_gap_eV": 2.11, "gap_type": "indirect", "least_direct_gap_eV": 2.21, "sizes_of_the_largest_moments_within_atomic_spheres_μB": {"Ti": 0.8}}, "structure": {"cell": {"a": 7.232, "c": 17.81}, "sites": [["Mg", "6c", 0, 0, 0.3745], ["Al", "9d", 0.5, 0, 0.5], ["Ti", "3a", 0, 0, 0], ["S", "6c", 0, 0, 0.2376], ["S", "18h", 0.1532, 0.8468, 0.0894]], "relaxed_in": "r²SCAN", "starting_structure": "a calculated one from the Materials Project"}, "ground_state": {"method": "r²SCAN", "program": "dft", "energy_above_hull_meV_per_atom": 48, "band_gap_eV": 0.54, "magnetic_order": "antiferromagnetic"}, "notes_on_the_results": {"notes": ["The remaining notes are on the crystal's structure and ground state.", "In its magnetic order, a distortion strains the crystal by up to 0.5% and shifts atoms by up to 0.03 Å, which is averaged out in the structure that is given."]}, "run_times": {"this_property": ["HSE06 single point with band energies (28 atoms, 18 k-points, bands at 9 k-points, spin-polarised): 1.8 min on 16 vCPUs (AMD EPYC)."]}}